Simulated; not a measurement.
{"formula": "KH3Se2O8", "space_group": "P2_1/c", "property": "point defect", "of": {"defect": "H vacancy", "site": ["H", "4e", 0.2288, 0.5744, 0.4996]}, "method": {"name": "r²SCAN supercell at one k-point, searched from several starting structures in PBEsol, corrected for its size, and set against HSE06's band edges", "program": "VASP 6.6.1, with our DFT code for the band edges and the permittivity, and pydefect 0.10.1 for the correction"}, "notes": ["The remaining notes are on the crystal's structure and ground state.", "The gap in r²SCAN is typically 20 to 30% too narrow, by our tests."], "caution": "Some of these results are doubtful; see the notes after them.", "structure": {"cell": {"a": 7.87, "b": 11.998, "c": 8.688, "beta": 111.07}, "sites": [["K", "4e", 0.1343, 0.2473, 0.0471], ["H", "4e", 0.2288, 0.5744, 0.4996], ["H", "4e", 0.2602, 0.6254, 0.8465], ["H", "4e", 0.3504, 0.571, 0.2029], ["Se", "4e", 0.0564, 0.4996, 0.2549], ["Se", "4e", 0.4315, 0.7163, 0.0763], ["O", "4e", 0.0485, 0.62, 0.7645], ["O", "4e", 0.0697, 0.1095, 0.278], ["O", "4e", 0.192, 0.0041, 0.649], ["O", "4e", 0.1933, 0.4964, 0.4625], ["O", "4e", 0.2497, 0.7098, 0.5442], ["O", "4e", 0.3782, 0.2206, 0.8802], ["O", "4e", 0.3975, 0.6345, 0.9066], ["O", "4e", 0.46, 0.626, 0.2347]], "relaxed_in": "r²SCAN", "starting_structure": "a measured one from the Crystallography Open Database"}, "values": {"host_band_gap_eV": 5.83, "stable_charges": [1, -1], "transition_levels": [{"charges": "+1/-1", "above_valence_band_eV": 1.79, "below_conduction_band_eV": 4.03}], "formation_energy_with_fermi_level_at_valence_band_top_eV": {"+1": -0.48, "0": 1.47, "-1": 3.1}, "formation_energy_with_fermi_level_in_mid_gap_eV": 0.19, "growth_for_these_energies": {"chemical_potentials_from_elements_at_0_K_eV": {"H": -1.61}, "in_equilibrium_with": ["solid SeO₂ from the Materials Project", "solid (H₃O)HSeO₄ from the Materials Project"]}, "capture_of_a_carrier": {"charge_before": 0, "captures": "electron", "zero_phonon_line_eV": 4.19, "relaxation_energy_eV": 2.13, "mean_phonon_energy_meV": 83, "huang_rhys_factor": null, "classical_barrier_to_nonradiative_capture_eV": 0.5, "emission_peak_if_radiative_eV": 2.06, "emission_width_at_300_K_eV": 1.03}}, "ground_state": {"method": "r²SCAN", "program": "our DFT code", "energy_above_hull_meV_per_atom": 2, "magnetic_order": "none"}, "notes_on_the_results": {"notes": ["Charges from +1 to −1 were calculated, in a supercell of 112 atoms whose images lie 9.4 Å apart. There, at one mean-value k-point, away from Γ, VASP relaxed eight defect structures with PBEsol, and then, with r²SCAN, the best at each charge that the defect held. A relaxation stops, often at its first step in the second functional, once it is predicted to gain under 4 meV more in the first or 8 meV in the second, and that gain is counted. One that runs out of steps may have up to 50 meV left. The size correction (after Kumagai and Oba) uses a static permittivity of 4.6 to 5.8 by axis. Of three sites it is on the one that is lowest at a charge of −1, by 0.09 and 0.17 eV in PBEsol. Its other charges were started only there, and on another site its levels may differ.", "Aligned by the mean electrostatic potential, HSE06's valence-band top lies 0.84 eV below r²SCAN's, and its conduction-band bottom 0.51 eV above r²SCAN's, whose gap is 4.48 eV with the supercell's settings. Unless it is said below, a deep level stays put while those edges move, so its depth changes by that edge's shift.", "The level (+1/−1) takes more than one electron at once (negative U), and there the charge 0 lies 0.16 eV higher.", "At a charge of −1, its nearest O (at first 1.00 Å away) moves about 0.15 Å outwards. At a charge of +1, one O atom nearby moves 1.0 Å towards the site, and then has 1 H at 1.47 Å and 1 Se at 1.64 Å, while 3 other O atoms move 0.7 to 0.9 Å, and two O have formed a bond of 1.43 Å.", "By these energies the crystal can't form from H₂ and O₂ at 1000 K and 1 bar (−0.71 eV for H and −1.10 eV for O), so the growth that needs the least of those gases is taken, whether or not it is the best.", "At a charge of 0 the defect can capture an electron from the conduction-band bottom, which frees 4.19 eV. The atoms then move, by 6.5 amu^½ Å in mass-weighted distance, and give 2.13 eV to phonons, so the emission peaks at 2.06 eV. Of that relaxation, 0.45 eV is the correction for the cell's size, mostly for the ions' polarisation beyond it. The motion and its forces are only those within the cell. By the forces that set off that motion, the phonons' mean energy is 83 meV, and so the Huang–Rhys factor is 26. That makes the band 0.99 eV wide at half its height in the cold, and 1.03 eV at 300 K. The two states' parabolas cross 0.50 eV up, which is the classical barrier to capture without light. Any error in HSE06's gap passes into these energies. This capture is at the level (0/−1), 1.64 eV above the valence-band top and 4.19 eV below the conduction-band bottom. That isn't among the levels above, since the state at a charge of 0 misses being stable by 0.16 eV where it comes nearest. In that state, with one unpaired electron and 65% of the atoms' spin on one O, its nearest O (at first 1.00 Å away) moves about 0.15 Å inwards. Stiff modes rule the phonons' mean energy, and far softer ones the atoms' motion, so that Huang–Rhys factor can't be trusted. The electron is taken from its band's edge, though by this method it first traps itself in this crystal, by 2.19 eV, which would lower the zero-phonon line by as much. In our tests in GaN, this method's emission peaks were 0.15 to 0.9 eV too low.", "With the Fermi level less than 0.48 eV above the valence-band top, or less than 2.72 eV below the conduction-band bottom, its energy is below zero, so it would form until it had pushed the Fermi level back.", "Only the nearest neighbours are listed, so longer bonds may be left out. HSE06 often makes so wide a gap too narrow, by a few tenths of an eV or, in the widest, by over 2 eV, so levels may lie further from one edge or both than is given, and one just inside the true gap may be missed. The edges' error also passes into the formation energies of charged states, and of those with a shallow or localised carrier."], "on_the_method": {"known_error": "This sort of defect wasn't checked systematically, but donors' levels deeper than 0.1 eV were 0.4 eV from measured ones on average, and anion vacancies' 0.6 eV; formation energies were 0.5 eV off for Schottky and Frenkel pairs, nearly all in halides, and a like calculation of neutral oxygen vacancies was 0.8 eV off."}}, "run_times": {"this_property": ["Our DFT code, r²SCAN single point (56 atoms, 12 k-points): 16 s on 16 vCPUs (Intel Xeon).", "Our DFT code, HSE06 single point with band energies (56 atoms, 8 k-points, bands at 1 k-point): 4.1 min on 32 vCPUs (Intel Xeon).", "Our DFT code, r²SCAN single point with band energies (56 atoms, 24 k-points, bands at 4 k-points): 23 s on 16 vCPUs (Intel Xeon).", "Our DFT code, r²SCAN DFPT Γ-point phonons, permittivity and Born charges with their ground state (56 atoms, 12 k-points, further k-points of its own for the field's response): 4.4 min on 16 vCPUs (Intel Xeon).", "pydefect, finite-size charge corrections, 9 runs: 2 to 3 s each on 4 vCPUs, summing to 24 s.", "Its runs, timed or not, include those on the perfect crystal, and any on an element, but not those behind its hull of competing phases."]}}